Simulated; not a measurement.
{"formula": "ScGa3N4", "space_group": "Cm", "property": "point defect", "of": {"defect": "Ga vacancy", "site": ["Ga", "2a", 0.4974, 0, 0.4916]}, "method": {"name": "HSE06 supercell at one k-point, with the atoms relaxed from where r²SCAN left them after a search in PBEsol, and corrected for its size, with r²SCAN's changes of energy in a larger supercell of 144 atoms", "program": "VASP 6.6.1, with our DFT code for the band gap and the permittivities, and pydefect 0.10.1 for the correction", "known_error": "This sort of defect wasn't checked systematically, but donors' levels deeper than 0.1 eV were 0.3 eV from measured ones on average, and anion vacancies' 0.5 eV; those tests had no larger supercell and no relaxation in the hybrid."}, "notes": ["At a charge of −1 or above, the vacancy's holes can bond the anions around it in many ways. So further starting structures brought those anions together, or moved one towards the empty site. The most promising new structures, if any, were also relaxed in r²SCAN, and count where it finds them clearly lower. A still lower one isn't ruled out.", "Each charge's spin was chosen at a k-point that splits degenerate levels, and in PBEsol unless another came close there, so a higher one may be the true one. Only the nearest neighbours are listed, so longer bonds may be left out. An element's sites are numbered in the order in which the structure lists them.", "The remaining notes are on the crystal's structure and ground state.", "The gap in r²SCAN is typically 20 to 30% too narrow, by our tests."], "caution": "Some of these results are doubtful; see the notes after them.", "structure": {"cell": {"a": 11.922, "b": 3.263, "c": 5.664, "beta": 118.33}, "sites": [["Sc", "2a", 0, 0, 0], ["Ga", "2a", 0.2433, 0, 0.9038], ["Ga", "2a", 0.4974, 0, 0.4916], ["Ga", "2a", 0.7493, 0, 0.4161], ["N", "2a", 0.057, 0, 0.7067], ["N", "2a", 0.3067, 0, 0.3015], ["N", "2a", 0.5645, 0, 0.242], ["N", "2a", 0.8014, 0, 0.8011]], "relaxed_in": "r²SCAN", "starting_structure": "an ordered model of a disordered alloy, made by putting other elements into a structure from the Materials Project or the Crystallography Open Database and relaxing it with the learned potential PET-OMat"}, "values": {"host_band_gap_eV": 3.39, "stable_charges": [3, 2, 1, -1, -2, -3], "further_charges_may_be_stable": true, "transition_levels": [{"charges": "+3/+2", "above_valence_band_eV": 0.5, "below_conduction_band_eV": 2.89}, {"charges": "+2/+1", "above_valence_band_eV": 1.53, "below_conduction_band_eV": 1.85}, {"charges": "+1/-1", "above_valence_band_eV": 1.65, "below_conduction_band_eV": 1.74}, {"charges": "-1/-2", "above_valence_band_eV": 1.73, "below_conduction_band_eV": 1.66}, {"charges": "-2/-3", "above_valence_band_eV": 2.11, "below_conduction_band_eV": 1.28}], "capture_of_a_carrier": {"charge_before": -2, "captures": "hole", "zero_phonon_line_eV": 1.73, "relaxation_energy_eV": 0.53, "mean_phonon_energy_meV": 61, "huang_rhys_factor": 8.7, "classical_barrier_to_nonradiative_capture_eV": 0.68, "emission_peak_if_radiative_eV": 1.2, "emission_width_at_300_K_eV": 0.46}}, "ground_state": {"method": "r²SCAN", "program": "our DFT code", "energy_above_hull_meV_per_atom": 135, "magnetic_order": "none"}, "notes_on_the_results": {"notes": ["Charges from +3 to −3 were calculated, in a supercell of 72 atoms whose images lie 9.8 Å apart. There, at one mean-value k-point, away from Γ, VASP relaxed 148 defect structures with PBEsol, and then, with r²SCAN, the best at each charge that the defect held. A relaxation stops, often at its first step in the second functional, once it is predicted to gain under 4 meV more in the first or 8 meV in the second, and that gain is counted. One that runs out of steps may have up to 50 meV left. The size correction (after Kumagai and Oba) uses a static permittivity of 10.5 to 11.8 by axis. Each of three sites of Ga had its own search through the charges. The numbers here are for the site Ga2, on which the defect costs least in r²SCAN, to within 0.1 eV, in mid-gap.", "VASP then relaxed the perfect cell and eight of the defect's structures in HSE06, on the same lattice. The perfect cell's atoms moved by up to 0.01 Å, which gained 0.01 eV, and the defect's structures were given the same moves beforehand. The valence-band top is the perfect cell's highest level, moved by r²SCAN's step from its k-point to the true top, and the gap of 3.4 eV is HSE06's by our DFT code.", "With r²SCAN, VASP also relaxed the states that are stable or nearly so in a larger supercell, of 144 atoms whose images lie 12.4 Å apart, and corrected them likewise. That changed their energies by +0.49 eV at +3, +0.42 eV at +2, +0.24 eV at +1, +0.34 eV at 0, +0.05 eV at −1, −0.01 eV at −2 and −0.15 eV at −3. HSE06 wasn't run in that cell, and its energies at those charges are given the same changes. A still larger cell might move a level by up to as much again, either way.", "As the Fermi level rises through the gap, the defect's charge goes from +3 to +2, then +1, then −1, then −2, then −3. (+3/+2) lies 0.50 eV above the valence-band top and 2.89 eV below the conduction-band bottom. (+2/+1) lies 1.53 eV above the valence-band top and 1.85 eV below the conduction-band bottom. (+1/−1) lies 1.65 eV above the valence-band top and 1.74 eV below the conduction-band bottom. It takes more than one electron at once (negative U), and there the charge 0 lies 0.41 eV higher. (−1/−2) lies 1.73 eV above the valence-band top and 1.66 eV below the conduction-band bottom. (−2/−3) lies 2.11 eV above the valence-band top and 1.28 eV below the conduction-band bottom.", "Counting from the valence-band top, the study from r²SCAN's energies, in the same gap, has (+3/+2) at 0.43 eV; (+2/+1) at 1.43 eV; (+1/−1) at 1.52 eV; (−1/−2) at 1.81 eV; (−2/−3) at 2.14 eV.", "At a charge of −3, its 4 nearest N (at first 1.93 to 2.00 Å away) move by 0.2 to 0.5 Å outwards. At a charge of −2, with one unpaired electron and 74% of the atoms' spin on one N, its 4 nearest N (at first 1.93 to 2.00 Å away) move by 0.1 to 0.5 Å outwards. At a charge of −1, with two unpaired electrons and 77% of the atoms' spin on two N, its 4 nearest N (at first 1.93 to 2.00 Å away) move by 0.1 to 0.5 Å outwards. At a charge of +1, one N atom nearby moves 2.2 Å, into the empty site, and then has 2 N at 1.30 to 1.35 Å. At a charge of +2, with one unpaired electron and 64% of the atoms' spin on one N, one N atom nearby moves 1.9 Å, into the empty site, and then has 2 N at 1.37 to 1.42 Å.", "The defect's own relaxation in HSE06 gained 0.10 eV at +3, 0.02 eV at +2, 0.07 eV at +1, 0.02 eV at 0, 0.05 eV at −1, 0.03 eV at −2 and 0.01 eV at −3.", "At a charge of −2 the defect can capture a hole from the valence-band top, which frees 1.73 eV. The atoms then move, by 1.6 amu^½ Å in mass-weighted distance, and give 0.53 eV to phonons, so the emission peaks at 1.20 eV. Of that relaxation, 0.16 eV is the correction for the cell's size, mostly for the ions' polarisation beyond it. The motion and its forces are only those within the cell. By the forces that set off that motion, the phonons' mean energy is 61 meV, and so the Huang–Rhys factor is 8.7. That makes the band 0.42 eV wide at half its height in the cold, and 0.46 eV at 300 K. The two states' parabolas cross 0.68 eV up, which is the classical barrier to capture without light. Any error in HSE06's gap passes into these energies. Stiff modes rule the phonons' mean energy, so the Huang–Rhys factor is a lower bound. In our one test, HSE06 put the emission of C in GaN 0.6 eV too low.", "The levels on the other sites are only for information, and are from r²SCAN's energies in the first supercell, counted from HSE06's valence-band top. On Ga1 it costs 0.05 eV less in mid-gap, and has (+3/+2) at 1.11 eV; (+2/+1) at 1.30 eV; (+1/0) at 1.39 eV; (0/−1) at 1.57 eV; (−1/−2) at 2.00 eV; (−2/−3) at 2.34 eV. On Ga3 it costs 0.06 eV less in mid-gap, and has (+3/+2) at 1.42 eV; (+2/0) at 1.53 eV; (0/−1) at 1.67 eV; (−1/−2) unsettled at 1.96 eV; (−2/−3) at 2.49 eV.", "The study in r²SCAN has these doubts, which the hybrid hasn't tested. With the Fermi level at the valence-band top, N on Ga's site and a distant vacancy of N together cost 1.3 eV less, so there this vacancy may turn into such a pair.", "HSE06 often makes so wide a gap too narrow, by a few tenths of an eV or, in the widest, by over 2 eV, so levels may lie further from one edge or both than is given, and one just inside the true gap may be missed."]}, "run_times": {"this_property": ["Our DFT code, r²SCAN single point (8 atoms, 96 k-points): 5 s on 4 vCPUs (Intel Xeon 6975P-C).", "Our DFT code, HSE06 single point with band energies (8 atoms, 108 k-points, bands at 4 k-points): 42 s on 16 vCPUs (AMD EPYC).", "Our DFT code, r²SCAN single point with band energies (8 atoms, 225 k-points, bands at 4 k-points): 8 s on 4 vCPUs (AMD EPYC 9R45).", "Our DFT code, r²SCAN DFPT Γ-point phonons, permittivity and Born charges with their ground state (8 atoms, 160 k-points, further k-points of its own for the field's response): 17 s on 16 vCPUs (AMD EPYC).", "pydefect, finite-size charge corrections, 210 runs: 2 to 6 s each on 4 vCPUs, summing to 9.1 min.", "Its runs, timed or not, include those on the perfect crystal, and the semilocal search for the defect's structures."]}}